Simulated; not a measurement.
{"series": "Ions by the loss of I from SiIX3, in the gas", "what_changes": "the ligand X", "about": "These values are gathered from the members' own records, and the series may have further members that aren't given here. A pair of members is compared in the methods that have both. The methods disagree on it if two put it in opposite orders, each by more than any stated margin, and it's otherwise too close to tell if one is within that margin. Signs are counted likewise. A percentage is null where the mean size is within the margin. Agreement between methods doesn't show that they're right.", "quantities": [{"quantity": "the threshold at 0 K of dissociative attachment, with the electron on what is lost, in eV", "methods_and_checks": ["A threshold is the least energy that an electron has to bring for the parts at rest, with no barrier or resonance calculated, and a negative one means that the step gives out energy. Single points in PySCF, in a triple-zeta basis with diffuse functions (quadruple zeta for CCSD(T)), on ωB97X-D3(BJ) structures, with a shared spin–orbit shift and, unless the value is vertical, zero-point energy. A member may never have been made. Each ion has the lowest form that any start reached. Other isomers weren't searched for, and may lie lower. Thresholds of attachment aren't checked against measurements."], "members": [{"member": "e⁻ + SiH3I → SiH3 + I⁻ (X = H)", "ωB97M-V": 0.18, "PBE0-D3(BJ)": 0.14, "r²SCAN-D4": 0.03, "B2GP-PLYP-D3(BJ)": 0.19, "CCSD(T)": 0.13}, {"member": "e⁻ + SiMe3I → SiMe3 + I⁻ (X = Me)", "ωB97M-V": 0.61, "PBE0-D3(BJ)": 0.52, "r²SCAN-D4": 0.42, "B2GP-PLYP-D3(BJ)": 0.6, "CCSD(T)": 0.53}, {"member": "e⁻ + SiF3I → SiF3 + I⁻ (X = F)", "ωB97M-V": 0.46, "PBE0-D3(BJ)": 0.37, "r²SCAN-D4": 0.3, "B2GP-PLYP-D3(BJ)": 0.43, "CCSD(T)": 0.42}, {"member": "e⁻ + SiCl3I → SiCl3 + I⁻ (X = Cl)", "ωB97M-V": 0.15, "PBE0-D3(BJ)": 0.08, "r²SCAN-D4": -0.04, "B2GP-PLYP-D3(BJ)": 0.16, "CCSD(T)": 0.12}, {"member": "e⁻ + SiBr3I → SiBr3 + I⁻ (X = Br)", "ωB97M-V": 0.01, "PBE0-D3(BJ)": -0.05, "r²SCAN-D4": -0.18, "B2GP-PLYP-D3(BJ)": 0.03, "CCSD(T)": -0.02}, {"member": "e⁻ + SiI(NMe2)3 → Si(NMe2)3 + I⁻ (X = NMe2, dimethylamido)", "ωB97M-V": 0.69, "PBE0-D3(BJ)": 0.58, "r²SCAN-D4": 0.43, "B2GP-PLYP-D3(BJ)": 0.69}, {"member": "e⁻ + SiI(OMe)3 → Si(OMe)3 + I⁻ (X = OMe, methoxo)", "ωB97M-V": 0.7, "PBE0-D3(BJ)": 0.6, "r²SCAN-D4": 0.48, "B2GP-PLYP-D3(BJ)": 0.68, "CCSD(T)": 0.63}], "agreement": {"margin": 0.05, "all methods": {"on_each_member's_sign": {"agree": 4, "disagree": 0, "too_close_to_tell": 3}, "on_each_pair's_order": {"agree": 18, "disagree": 0, "too_close_to_tell": 3}}, "PBE0-D3(BJ) against ωB97M-V": {"on_each_member's_sign": {"agree": 6, "disagree": 0, "too_close_to_tell": 1}, "on_each_pair's_order": {"agree": 19, "disagree": 0, "too_close_to_tell": 2}, "mean_difference": -0.08, "mean_absolute_difference_as_percent_of_the_mean_size": 20.0, "mean_absolute_difference_in_changes_between_members_as_percent_of_their_mean_size": 8.7}, "r²SCAN-D4 against ωB97M-V": {"on_each_member's_sign": {"agree": 4, "disagree": 0, "too_close_to_tell": 3}, "on_each_pair's_order": {"agree": 18, "disagree": 0, "too_close_to_tell": 3}, "mean_difference": -0.194, "mean_absolute_difference_as_percent_of_the_mean_size": 48.6, "mean_absolute_difference_in_changes_between_members_as_percent_of_their_mean_size": 12.6}, "B2GP-PLYP-D3(BJ) against ωB97M-V": {"on_each_member's_sign": {"agree": 6, "disagree": 0, "too_close_to_tell": 1}, "on_each_pair's_order": {"agree": 19, "disagree": 0, "too_close_to_tell": 2}, "mean_difference": -0.00286, "mean_absolute_difference_as_percent_of_the_mean_size": 3.6, "mean_absolute_difference_in_changes_between_members_as_percent_of_their_mean_size": 6.4}, "CCSD(T) against ωB97M-V": {"on_each_member's_sign": {"agree": 5, "disagree": 0, "too_close_to_tell": 1}, "on_each_pair's_order": {"agree": 14, "disagree": 0, "too_close_to_tell": 1}, "mean_difference": -0.05, "mean_absolute_difference_as_percent_of_the_mean_size": 14.2, "mean_absolute_difference_in_changes_between_members_as_percent_of_their_mean_size": 7.4}}}, {"quantity": "the threshold at 0 K of dissociative ionisation, in eV", "methods_and_checks": ["A threshold is the least energy that an electron has to bring for the parts at rest, with no barrier or resonance calculated, and a negative one means that the step gives out energy. Single points in PySCF, in a triple-zeta basis with diffuse functions (quadruple zeta for CCSD(T)), on ωB97X-D3(BJ) structures, with a shared spin–orbit shift and, unless the value is vertical, zero-point energy. A member may never have been made. Each ion has the lowest form that any start reached. Other isomers weren't searched for, and may lie lower. The check that follows covers only the members that are marked as within it. On 16 measured thresholds of dissociative ionisation (of halomethanes, three hydrides and three carbonyls), ωB97M-V is off by a mean of 0.25 eV (2.1%), which passes the limit of 3% that was set beforehand, as do its trends."], "members": [{"member": "e⁻ + SiH3I → SiH3⁺ + I + 2 e⁻ (X = H)", "ωB97M-V": 11.08, "PBE0-D3(BJ)": 11.33, "r²SCAN-D4": 11.37, "B2GP-PLYP-D3(BJ)": 11.12, "CCSD(T)": 11.16}, {"member": "e⁻ + SiMe3I → SiMe3⁺ + I + 2 e⁻ (X = Me)", "ωB97M-V": 9.59, "PBE0-D3(BJ)": 9.73, "r²SCAN-D4": 9.71, "B2GP-PLYP-D3(BJ)": 9.67, "CCSD(T)": 9.73}, {"member": "e⁻ + SiF3I → SiF3⁺ + I + 2 e⁻ (X = F)", "ωB97M-V": 12.39, "PBE0-D3(BJ)": 12.58, "r²SCAN-D4": 12.54, "B2GP-PLYP-D3(BJ)": 12.45, "CCSD(T)": 12.44}, {"member": "e⁻ + SiCl3I → SiCl3⁺ + I + 2 e⁻ (X = Cl)", "ωB97M-V": 10.83, "PBE0-D3(BJ)": 11.0, "r²SCAN-D4": 10.94, "B2GP-PLYP-D3(BJ)": 10.91, "CCSD(T)": 10.89}, {"member": "e⁻ + SiBr3I → SiBr3⁺ + I + 2 e⁻ (X = Br)", "ωB97M-V": 10.47, "PBE0-D3(BJ)": 10.6, "r²SCAN-D4": 10.53, "B2GP-PLYP-D3(BJ)": 10.51, "CCSD(T)": 10.5}, {"member": "e⁻ + SiI(NMe2)3 → Si(NMe2)3⁺ + I + 2 e⁻ (X = NMe2, dimethylamido)", "ωB97M-V": 8.39, "PBE0-D3(BJ)": 8.54, "r²SCAN-D4": 8.45, "B2GP-PLYP-D3(BJ)": 8.41}, {"member": "e⁻ + SiI(OMe)3 → Si(OMe)3⁺ + I + 2 e⁻ (X = OMe, methoxo)", "ωB97M-V": 9.57, "PBE0-D3(BJ)": 9.74, "r²SCAN-D4": 9.7, "B2GP-PLYP-D3(BJ)": 9.58, "CCSD(T)": 9.59}], "agreement": {"margin": 0.05, "all methods": {"on_each_member's_sign": {"agree": 7, "disagree": 0}, "on_each_pair's_order": {"agree": 20, "disagree": 0, "too_close_to_tell": 1}}, "PBE0-D3(BJ) against ωB97M-V": {"on_each_member's_sign": {"agree": 7, "disagree": 0}, "on_each_pair's_order": {"agree": 20, "disagree": 0, "too_close_to_tell": 1}, "mean_difference": 0.171, "mean_absolute_difference_as_percent_of_the_mean_size": 1.7, "mean_absolute_difference_in_changes_between_members_as_percent_of_their_mean_size": 3.0}, "r²SCAN-D4 against ωB97M-V": {"on_each_member's_sign": {"agree": 7, "disagree": 0}, "on_each_pair's_order": {"agree": 20, "disagree": 0, "too_close_to_tell": 1}, "mean_difference": 0.131, "mean_absolute_difference_as_percent_of_the_mean_size": 1.3, "mean_absolute_difference_in_changes_between_members_as_percent_of_their_mean_size": 5.5}, "B2GP-PLYP-D3(BJ) against ωB97M-V": {"on_each_member's_sign": {"agree": 7, "disagree": 0}, "on_each_pair's_order": {"agree": 20, "disagree": 0, "too_close_to_tell": 1}, "mean_difference": 0.0471, "mean_absolute_difference_as_percent_of_the_mean_size": 0.5, "mean_absolute_difference_in_changes_between_members_as_percent_of_their_mean_size": 2.2}, "CCSD(T) against ωB97M-V": {"on_each_member's_sign": {"agree": 6, "disagree": 0}, "on_each_pair's_order": {"agree": 14, "disagree": 0, "too_close_to_tell": 1}, "mean_difference": 0.0633, "mean_absolute_difference_as_percent_of_the_mean_size": 0.6, "mean_absolute_difference_in_changes_between_members_as_percent_of_their_mean_size": 4.0}}}, {"quantity": "the threshold at 0 K of dissociative attachment, with the electron on what remains, in eV", "methods_and_checks": ["A threshold is the least energy that an electron has to bring for the parts at rest, with no barrier or resonance calculated, and a negative one means that the step gives out energy. Single points in PySCF, in a triple-zeta basis with diffuse functions (quadruple zeta for CCSD(T)), on ωB97X-D3(BJ) structures, with a shared spin–orbit shift and, unless the value is vertical, zero-point energy. A member may never have been made. Each ion has the lowest form that any start reached. Other isomers weren't searched for, and may lie lower. Thresholds of attachment aren't checked against measurements."], "members": [{"member": "e⁻ + SiH3I → SiH3⁻ + I (X = H)", "ωB97M-V": 1.66, "PBE0-D3(BJ)": 1.79, "r²SCAN-D4": 1.76, "B2GP-PLYP-D3(BJ)": 1.86, "CCSD(T)": 1.69}, {"member": "e⁻ + SiMe3I → SiMe3⁻ + I (X = Me)", "ωB97M-V": 2.62, "PBE0-D3(BJ)": 2.77, "r²SCAN-D4": 2.73, "B2GP-PLYP-D3(BJ)": 2.74, "CCSD(T)": 2.56}, {"member": "e⁻ + SiF3I → SiF3⁻ + I (X = F)", "ωB97M-V": 0.84, "PBE0-D3(BJ)": 1.05, "r²SCAN-D4": 1.14, "B2GP-PLYP-D3(BJ)": 1.03, "CCSD(T)": 0.98}, {"member": "e⁻ + SiCl3I → SiCl3⁻ + I (X = Cl)", "ωB97M-V": 0.05, "PBE0-D3(BJ)": 0.26, "r²SCAN-D4": 0.27, "B2GP-PLYP-D3(BJ)": 0.23, "CCSD(T)": 0.15}, {"member": "e⁻ + SiBr3I → SiBr3⁻ + I (X = Br)", "ωB97M-V": -0.27, "PBE0-D3(BJ)": -0.07, "r²SCAN-D4": -0.08, "B2GP-PLYP-D3(BJ)": -0.1, "CCSD(T)": -0.2}, {"member": "e⁻ + SiI(NMe2)3 → Si(NMe2)3⁻ + I (X = NMe2, dimethylamido)", "ωB97M-V": 2.48, "PBE0-D3(BJ)": 2.66, "r²SCAN-D4": 2.57, "B2GP-PLYP-D3(BJ)": 2.68}, {"member": "e⁻ + SiI(OMe)3 → Si(OMe)3⁻ + I (X = OMe, methoxo)", "ωB97M-V": 2.09, "PBE0-D3(BJ)": 2.27, "r²SCAN-D4": 2.26, "B2GP-PLYP-D3(BJ)": 2.3, "CCSD(T)": 2.13}], "agreement": {"margin": 0.05, "all methods": {"on_each_member's_sign": {"agree": 6, "disagree": 0, "too_close_to_tell": 1}, "on_each_pair's_order": {"agree": 21, "disagree": 0}}, "PBE0-D3(BJ) against ωB97M-V": {"on_each_member's_sign": {"agree": 6, "disagree": 0, "too_close_to_tell": 1}, "on_each_pair's_order": {"agree": 21, "disagree": 0}, "mean_difference": 0.18, "mean_absolute_difference_as_percent_of_the_mean_size": 12.6, "mean_absolute_difference_in_changes_between_members_as_percent_of_their_mean_size": 2.6}, "r²SCAN-D4 against ωB97M-V": {"on_each_member's_sign": {"agree": 6, "disagree": 0, "too_close_to_tell": 1}, "on_each_pair's_order": {"agree": 21, "disagree": 0}, "mean_difference": 0.169, "mean_absolute_difference_as_percent_of_the_mean_size": 11.8, "mean_absolute_difference_in_changes_between_members_as_percent_of_their_mean_size": 6.4}, "B2GP-PLYP-D3(BJ) against ωB97M-V": {"on_each_member's_sign": {"agree": 6, "disagree": 0, "too_close_to_tell": 1}, "on_each_pair's_order": {"agree": 21, "disagree": 0}, "mean_difference": 0.181, "mean_absolute_difference_as_percent_of_the_mean_size": 12.7, "mean_absolute_difference_in_changes_between_members_as_percent_of_their_mean_size": 2.4}, "CCSD(T) against ωB97M-V": {"on_each_member's_sign": {"agree": 5, "disagree": 0, "too_close_to_tell": 1}, "on_each_pair's_order": {"agree": 15, "disagree": 0}, "mean_difference": 0.0533, "mean_absolute_difference_as_percent_of_the_mean_size": 5.8, "mean_absolute_difference_in_changes_between_members_as_percent_of_their_mean_size": 5.8}}}]}